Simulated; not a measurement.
{"formula": "La3In5", "space_group": "Cmcm", "property": "Bader charges", "method": {"name": "r²SCAN, with Bader's analysis of the density", "program": "our DFT code", "known_error": "In our tests on over 100 crystals, our DFT code's and VASP's mean charges of an element differed by 0.01 e in the median, and by about 0.3 e at most, in perchlorates, where our DFT code's match a calculation with all the electrons."}, "notes": ["Sites are numbered by element in the order of the structure's list, and are given only where an element's atoms differ by 0.05 e or more.", "A Bader charge is not an oxidation state: in a salt it's usually smaller, and in an alloy it also counts how the atoms share the space.", "Our own script averages the atoms' charges, and gives any maximum of the density on a bond between two like atoms of a non-metal or metalloid to those atoms.", "Electrons between the atoms, as in an electride, count as an atom's unless the density has a maximum there."], "values": {"mean_charges_e": {"La": 1.33, "In": -0.8}, "charges_of_unlike_sites_e": {"In1": -0.63, "In2": -0.83, "In3": -0.86}, "mean_basin_volumes_Å3": {"La": 25.8, "In": 31.9}}, "structure": {"cell": {"a": 10.422, "b": 8.487, "c": 10.71}, "sites": [["La", "4c", 0, 0.1369, 0.25], ["La", "8e", 0.2968, 0, 0], ["In", "4c", 0, 0.5195, 0.25], ["In", "8f", 0, 0.1919, 0.5538], ["In", "8g", 0.2069, 0.7896, 0.25]], "relaxed_in": "r²SCAN", "starting_structure": "a calculated one from the Open Quantum Materials Database"}, "ground_state": {"method": "r²SCAN", "program": "our DFT code", "energy_above_hull_meV_per_atom": 0, "magnetic_order": "none"}, "run_times": {"this_property": ["Our DFT code, r²SCAN single point with Bader charges (16 atoms, 192 k-points): 23 s on 16 vCPUs (AMD EPYC)."]}}